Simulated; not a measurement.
{"material": "amorphous Ti₀.₇La₀.₃O₁.₈₅ on GaN", "family": "amorphous insulators on GaN and silicon carbide", "design": {"channel": "GaN", "host": "Ti", "guest": "La", "share": 0.3, "nitrogen": 0}, "what": "one periodic stack of amorphous Ti₀.₇La₀.₃O₁.₈₅ and GaN(0001), with two interfaces", "formula": "Ga120La12Ti28H18N120O83", "method": "Quenched from the melt with the learned potential PET-MAD, and partly relaxed in r²SCAN with the channel's inner planes held. The barriers use this stack's line-up, HSE06 edges for the channel, and dielectric-dependent PBE0 edges for the vibrating glass. The channel is two mirrored halves, whose backs are capped with hydrogen and face each other across a gap.", "check_against_measurements": {"summary": "Barriers for holes were compared with 18 photoemission values from three groups, mostly of simple oxides on GaN. A change of insulator within one group's values was 0.63 eV off, against 1.03 eV for predicting no change, but among the metal oxides alone it was hardly better than predicting no change. Barriers for electrons failed the same check (1.6 eV off, no better than no change), and oxynitrides, the interface's own dipole and the other properties are unchecked.", "properties": {"barrier for holes": {"bar": "missed, with an error in a change of 0.63 eV, where 0.5 was allowed and predicting no change gives 1.03", "least_change_taken_as_resolved": "0.65 eV"}}, "failed": {"barrier for electrons": "an error in a change of 1.63 eV, against a bar of 0.50 and 1.60 for predicting no change"}}, "known_limit": "Against 12 measured cases on GaN and SiC, ten of this method's conduction edges were within about 0.8 eV, as often high as low. MgO's was about 3 eV too low, and that of an oxide of Al and Ti 1.5 eV too high. So a change in the barrier for electrons between insulators was no better than predicting none.", "caveats": ["By our own rule, a cell is partly crystallised if its cations' strongest Bragg peak is over half a perfect crystal's. Glassy ones have 0.15 to 0.4 of it, and some lie between.", "The hybrid's gaps of these glasses can miss those of real films by about 2 eV either way. Silica's is 9.9 eV against a measured 8.9 (Afanas'ev and Stesmans, 2000), and MgO's barriers on GaN are 2.3 eV for holes and 0.1 for electrons, against a measured 1.2 and 2.8 (Supardan and colleagues, 2019)."], "against_photoemission": "This very pair wasn't compared. In the check's TiO₂ on GaN, the insulator's conduction edge over the channel's valence edge is 0.53 eV above one group's measured value, and the barrier for holes is 0.34 eV above one group's measured value. This design may miss by another amount.", "quench_ps": 13.8, "partly_crystallised": false, "strongest_bragg_peak_of_the_cations": 0.256, "barriers_ev": {"electrons": 1.218, "holes": 0.601}, "r2scan_gap_at_one_k_point_ev": 2.19, "largest_force_left_ev_angstrom": 0.08, "structure_from_learned_potential": {"lattice_angstrom": [[9.567, 5.524, 0.0], [-9.567, 5.524, 0.0], [0.0, 0.0, 46.455]], "sites_fractional": [["Ga", 0.9957, 0.4996, 0.6058], ["Ga", 0.1682, 0.8307, 0.6012], ["Ga", 0.0021, 0.0004, 0.6042], ["Ga", 0.1676, 0.3336, 0.6036], ["Ga", 0.3297, 0.6627, 0.6027], ["Ga", 0.3381, 0.1709, 0.6014], ["Ga", 0.4994, 0.5018, 0.6049], ["Ga", 0.6652, 0.8338, 0.6064], ["Ga", 0.4977, 0.9972, 0.6005], ["Ga", 0.6686, 0.335, 0.6029], ["Ga", 0.8322, 0.6643, 0.6046], ["Ga", 0.8357, 0.1673, 0.6032], ["N", 0.1633, 0.6622, 0.5898], ["N", 0.3338, 0.0011, 0.5882], ["N", 0.1671, 0.167, 0.5896], ["N", 0.3336, 0.4987, 0.5895], ["N", 0.4978, 0.8292, 0.5899], ["N", 0.5035, 0.3384, 0.5901], ["N", 0.6663, 0.6675, 0.5911], ["N", 0.8348, 0.9993, 0.5911], ["N", 0.6681, 0.1663, 0.5894], ["N", 0.8325, 0.5002, 0.5894], ["N", 0.9991, 0.8322, 0.5905], ["N", 0.0006, 0.3353, 0.5907], ["Ga", 0.1658, 0.6652, 0.5479], ["Ga", 0.3334, 0.0002, 0.5469], ["Ga", 0.1661, 0.1666, 0.5478], ["Ga", 0.3337, 0.4996, 0.5479], ["Ga", 0.5002, 0.8321, 0.5479], ["Ga", 0.5011, 0.335, 0.5479], ["Ga", 0.6666, 0.6668, 0.5489], ["Ga", 0.8332, 0.9993, 0.5486], ["Ga", 0.6674, 0.1672, 0.5476], ["Ga", 0.8338, 0.5005, 0.548], ["Ga", 0.9991, 0.833, 0.5482], ["Ga", 0.0002, 0.3342, 0.5485], ["N", 0.0, 0.5, 0.5343], ["N", 0.1667, 0.8333, 0.5343], ["N", 0.0, 0.0, 0.5343], ["N", 0.1667, 0.3333, 0.5343], ["N", 0.3333, 0.6667, 0.5343], ["N", 0.3333, 0.1667, 0.5343], ["N", 0.5, 0.5, 0.5343], ["N", 0.6667, 0.8333, 0.5343], ["N", 0.5, 0.0, 0.5343], ["N", 0.6667, 0.3333, 0.5343], ["N", 0.8333, 0.6667, 0.5343], ["N", 0.8333, 0.1667, 0.5343], ["Ga", 0.0, 0.5, 0.4922], ["Ga", 0.1667, 0.8333, 0.4922], ["Ga", 0.0, 0.0, 0.4922], ["Ga", 0.1667, 0.3333, 0.4922], ["Ga", 0.3333, 0.6667, 0.4922], ["Ga", 0.3333, 0.1667, 0.4922], ["Ga", 0.5, 0.5, 0.4922], ["Ga", 0.6667, 0.8333, 0.4922], ["Ga", 0.5, 0.0, 0.4922], ["Ga", 0.6667, 0.3333, 0.4922], ["Ga", 0.8333, 0.6667, 0.4922], ["Ga", 0.8333, 0.1667, 0.4922], ["N", 0.1667, 0.6667, 0.4784], ["N", 0.3333, 1.0, 0.4784], ["N", 0.1667, 0.1667, 0.4784], ["N", 0.3333, 0.5, 0.4784], ["N", 0.5, 0.8333, 0.4784], ["N", 0.5, 0.3333, 0.4784], ["N", 0.6667, 0.6667, 0.4784], ["N", 0.8333, 1.0, 0.4784], ["N", 0.6667, 0.1667, 0.4784], ["N", 0.8333, 0.5, 0.4784], ["N", 0.0, 0.8333, 0.4784], ["N", 1.0, 0.3333, 0.4784], ["Ga", 0.1667, 0.6667, 0.4363], ["Ga", 0.3333, 1.0, 0.4363], ["Ga", 0.1667, 0.1667, 0.4363], ["Ga", 0.3333, 0.5, 0.4363], ["Ga", 0.5, 0.8333, 0.4363], ["Ga", 0.5, 0.3333, 0.4363], ["Ga", 0.6667, 0.6667, 0.4363], ["Ga", 0.8333, 1.0, 0.4363], ["Ga", 0.6667, 0.1667, 0.4363], ["Ga", 0.8333, 0.5, 0.4363], ["Ga", 0.0, 0.8333, 0.4363], ["Ga", 1.0, 0.3333, 0.4363], ["N", 0.0, 0.5, 0.4225], ["N", 0.1667, 0.8333, 0.4225], ["N", 0.0, 0.0, 0.4225], ["N", 0.1667, 0.3333, 0.4225], ["N", 0.3333, 0.6667, 0.4225], ["N", 0.3333, 0.1667, 0.4225], ["N", 0.5, 0.5, 0.4225], ["N", 0.6667, 0.8333, 0.4225], ["N", 0.5, 0.0, 0.4225], ["N", 0.6667, 0.3333, 0.4225], ["N", 0.8333, 0.6667, 0.4225], ["N", 0.8333, 0.1667, 0.4225], ["Ga", 0.0, 0.5, 0.3803], ["Ga", 0.1667, 0.8333, 0.3803], ["Ga", 0.0, 0.0, 0.3803], ["Ga", 0.1667, 0.3333, 0.3803], ["Ga", 0.3333, 0.6667, 0.3803], ["Ga", 0.3333, 0.1667, 0.3803], ["Ga", 0.5, 0.5, 0.3803], ["Ga", 0.6667, 0.8333, 0.3803], ["Ga", 0.5, 0.0, 0.3803], ["Ga", 0.6667, 0.3333, 0.3803], ["Ga", 0.8333, 0.6667, 0.3803], ["Ga", 0.8333, 0.1667, 0.3803], ["N", 0.1667, 0.6667, 0.3666], ["N", 0.3333, 1.0, 0.3666], ["N", 0.1667, 0.1667, 0.3666], ["N", 0.3333, 0.5, 0.3666], ["N", 0.5, 0.8333, 0.3666], ["N", 0.5, 0.3333, 0.3666], ["N", 0.6667, 0.6667, 0.3666], ["N", 0.8333, 1.0, 0.3666], ["N", 0.6667, 0.1667, 0.3666], ["N", 0.8333, 0.5, 0.3666], ["N", 0.0, 0.8333, 0.3666], ["N", 1.0, 0.3333, 0.3666], ["H", 0.3333, 1.0, 0.3446], ["H", 0.1667, 0.1667, 0.3446], ["H", 0.3333, 0.5, 0.3446], ["H", 0.5, 0.8333, 0.3446], ["H", 0.6667, 0.6667, 0.3446], ["H", 0.6667, 0.1667, 0.3446], ["H", 0.8333, 0.5, 0.3446], ["H", 0.0, 0.8333, 0.3446], ["H", 1.0, 0.3333, 0.3446], ["Ga", 0.0022, 0.5064, 0.9979], ["Ga", 0.1681, 0.8376, 0.9976], ["Ga", 0.9884, 0.9991, 0.0003], ["Ga", 0.1645, 0.3343, 0.0064], ["Ga", 0.3366, 0.672, 0.001], ["Ga", 0.3348, 0.1725, 0.999], ["Ga", 0.5021, 0.502, 0.9991], ["Ga", 0.6656, 0.8398, 0.0035], ["Ga", 0.4967, 0.0018, 1.0], ["Ga", 0.6623, 0.3334, 0.9986], ["Ga", 0.8332, 0.6687, 0.0066], ["Ga", 0.8333, 0.1687, 0.0004], ["N", 0.1681, 0.6709, 0.0131], ["N", 0.3299, 0.0046, 0.0134], ["N", 0.1617, 0.1647, 0.0131], ["N", 0.3346, 0.501, 0.0135], ["N", 0.4976, 0.8374, 0.0155], ["N", 0.5003, 0.338, 0.0141], ["N", 0.6659, 0.6691, 0.0144], ["N", 0.8305, 0.0044, 0.0162], ["N", 0.6661, 0.1696, 0.0131], ["N", 0.832, 0.5, 0.0131], ["N", 0.0004, 0.8367, 0.0135], ["N", 0.9997, 0.339, 0.0138], ["Ga", 0.1667, 0.6676, 0.0552], ["Ga", 0.3329, 0.0004, 0.0554], ["Ga", 0.1667, 0.1651, 0.0562], ["Ga", 0.3351, 0.5015, 0.0565], ["Ga", 0.4993, 0.8345, 0.0568], ["Ga", 0.5004, 0.3338, 0.0557], ["Ga", 0.6655, 0.6666, 0.057], ["Ga", 0.8334, 0.001, 0.0571], ["Ga", 0.6661, 0.1666, 0.0554], ["Ga", 0.833, 0.498, 0.0561], ["Ga", 0.0022, 0.8351, 0.0563], ["Ga", 0.9985, 0.334, 0.0565], ["N", 0.0, 0.5, 0.0697], ["N", 0.1667, 0.8333, 0.0697], ["N", 0.0, 0.0, 0.0697], ["N", 0.1667, 0.3333, 0.0697], ["N", 0.3333, 0.6667, 0.0697], ["N", 0.3333, 0.1667, 0.0697], ["N", 0.5, 0.5, 0.0697], ["N", 0.6667, 0.8333, 0.0697], ["N", 0.5, 0.0, 0.0697], ["N", 0.6667, 0.3333, 0.0697], ["N", 0.8333, 0.6667, 0.0697], ["N", 0.8333, 0.1667, 0.0697], ["Ga", 0.0, 0.5, 0.1118], ["Ga", 0.1667, 0.8333, 0.1118], ["Ga", 0.0, 0.0, 0.1118], ["Ga", 0.1667, 0.3333, 0.1118], ["Ga", 0.3333, 0.6667, 0.1118], ["Ga", 0.3333, 0.1667, 0.1118], ["Ga", 0.5, 0.5, 0.1118], ["Ga", 0.6667, 0.8333, 0.1118], ["Ga", 0.5, 0.0, 0.1118], ["Ga", 0.6667, 0.3333, 0.1118], ["Ga", 0.8333, 0.6667, 0.1118], ["Ga", 0.8333, 0.1667, 0.1118], ["N", 0.1667, 0.6667, 0.1256], ["N", 0.3333, 1.0, 0.1256], ["N", 0.1667, 0.1667, 0.1256], ["N", 0.3333, 0.5, 0.1256], ["N", 0.5, 0.8333, 0.1256], ["N", 0.5, 0.3333, 0.1256], ["N", 0.6667, 0.6667, 0.1256], ["N", 0.8333, 1.0, 0.1256], ["N", 0.6667, 0.1667, 0.1256], ["N", 0.8333, 0.5, 0.1256], ["N", 0.0, 0.8333, 0.1256], ["N", 1.0, 0.3333, 0.1256], ["Ga", 0.1667, 0.6667, 0.1677], ["Ga", 0.3333, 1.0, 0.1677], ["Ga", 0.1667, 0.1667, 0.1677], ["Ga", 0.3333, 0.5, 0.1677], ["Ga", 0.5, 0.8333, 0.1677], ["Ga", 0.5, 0.3333, 0.1677], ["Ga", 0.6667, 0.6667, 0.1677], ["Ga", 0.8333, 1.0, 0.1677], ["Ga", 0.6667, 0.1667, 0.1677], ["Ga", 0.8333, 0.5, 0.1677], ["Ga", 0.0, 0.8333, 0.1677], ["Ga", 1.0, 0.3333, 0.1677], ["N", 0.0, 0.5, 0.1815], ["N", 0.1667, 0.8333, 0.1815], ["N", 0.0, 0.0, 0.1815], ["N", 0.1667, 0.3333, 0.1815], ["N", 0.3333, 0.6667, 0.1815], ["N", 0.3333, 0.1667, 0.1815], ["N", 0.5, 0.5, 0.1815], ["N", 0.6667, 0.8333, 0.1815], ["N", 0.5, 0.0, 0.1815], ["N", 0.6667, 0.3333, 0.1815], ["N", 0.8333, 0.6667, 0.1815], ["N", 0.8333, 0.1667, 0.1815], ["Ga", 0.0, 0.5, 0.2236], ["Ga", 0.1667, 0.8333, 0.2236], ["Ga", 0.0, 0.0, 0.2236], ["Ga", 0.1667, 0.3333, 0.2236], ["Ga", 0.3333, 0.6667, 0.2236], ["Ga", 0.3333, 0.1667, 0.2236], ["Ga", 0.5, 0.5, 0.2236], ["Ga", 0.6667, 0.8333, 0.2236], ["Ga", 0.5, 0.0, 0.2236], ["Ga", 0.6667, 0.3333, 0.2236], ["Ga", 0.8333, 0.6667, 0.2236], ["Ga", 0.8333, 0.1667, 0.2236], ["N", 0.1667, 0.6667, 0.2374], ["N", 0.3333, 1.0, 0.2374], ["N", 0.1667, 0.1667, 0.2374], ["N", 0.3333, 0.5, 0.2374], ["N", 0.5, 0.8333, 0.2374], ["N", 0.5, 0.3333, 0.2374], ["N", 0.6667, 0.6667, 0.2374], ["N", 0.8333, 1.0, 0.2374], ["N", 0.6667, 0.1667, 0.2374], ["N", 0.8333, 0.5, 0.2374], ["N", 0.0, 0.8333, 0.2374], ["N", 1.0, 0.3333, 0.2374], ["H", 0.3333, 1.0, 0.2594], ["H", 0.1667, 0.1667, 0.2594], ["H", 0.3333, 0.5, 0.2594], ["H", 0.5, 0.8333, 0.2594], ["H", 0.6667, 0.6667, 0.2594], ["H", 0.6667, 0.1667, 0.2594], ["H", 0.8333, 0.5, 0.2594], ["H", 0.0, 0.8333, 0.2594], ["H", 1.0, 0.3333, 0.2594], ["O", 0.0469, 0.2128, 0.7424], ["O", 0.6463, 0.5898, 0.8637], ["O", 0.1734, 0.0884, 0.8852], ["O", 0.4816, 0.2176, 0.7993], ["O", 0.8569, 0.1683, 0.9615], ["O", 0.7302, 0.7859, 0.7277], ["La", 0.6778, 0.6923, 0.6766], ["O", 0.5937, 0.7688, 0.8009], ["O", 0.243, 0.5914, 0.8147], ["O", 0.9395, 0.9769, 0.9624], ["La", 0.195, 0.681, 0.9289], ["O", 0.3901, 0.0985, 0.8514], ["Ti", 0.6578, 0.6836, 0.8301], ["O", 0.7146, 0.124, 0.8178], ["O", 0.4741, 0.4566, 0.8167], ["Ti", 0.0884, 0.8758, 0.7114], ["La", 0.3832, 0.827, 0.677], ["O", 0.3069, 0.6397, 0.6428], ["La", 0.8585, 0.3429, 0.9253], ["Ti", 0.6312, 0.919, 0.8283], ["Ti", 0.0498, 0.6659, 0.8664], ["O", 0.5907, 0.1228, 0.6918], ["O", 0.6535, 0.8244, 0.9145], ["O", 0.0066, 0.9886, 0.71], ["O", 0.6936, 0.4741, 0.6905], ["O", 0.3606, 0.4666, 0.7594], ["O", 0.9436, 0.4654, 0.7006], ["O", 0.1245, 0.4131, 0.9218], ["O", 0.4378, 0.6373, 0.6906], ["Ti", 0.3272, 0.5059, 0.6628], ["O", 0.6532, 0.4473, 0.9078], ["O", 0.0016, 0.5127, 0.9592], ["O", 0.3408, 0.1613, 0.6411], ["O", 0.1526, 0.835, 0.8913], ["O", 0.3971, 0.8069, 0.7742], ["O", 0.4071, 0.6358, 0.9088], ["Ti", 0.5214, 0.6845, 0.9429], ["O", 0.7227, 0.0038, 0.758], ["La", 0.8898, 0.2476, 0.7759], ["Ti", 0.6604, 0.1568, 0.6556], ["O", 0.3744, 0.3743, 0.9102], ["O", 0.4551, 0.0652, 0.7445], ["O", 0.6545, 0.2884, 0.8488], ["La", 0.9804, 0.1092, 0.8613], ["O", 0.2354, 0.2003, 0.7851], ["Ti", 0.1987, 0.0071, 0.6541], ["O", 0.5841, 0.4206, 0.7606], ["O", 0.9802, 0.503, 0.8411], ["O", 0.8583, 0.7525, 0.9167], ["Ti", 0.497, 0.3309, 0.9368], ["Ti", 0.759, 0.4946, 0.7788], ["O", 0.367, 0.6736, 0.9619], ["La", 0.4754, 0.344, 0.8678], ["Ti", 0.834, 0.3118, 0.8418], ["Ti", 0.1508, 0.1118, 0.7525], ["O", 0.1775, 0.804, 0.837], ["O", 0.5281, 0.533, 0.9591], ["La", 0.9988, 0.8301, 0.8023], ["O", 0.9104, 0.5915, 0.7551], ["La", 0.5191, 0.7116, 0.7545], ["O", 0.4661, 0.9896, 0.9614], ["O", 0.993, 0.2921, 0.8237], ["Ti", 0.3254, 0.8852, 0.7494], ["Ti", 0.8662, 0.5423, 0.6711], ["O", 0.792, 0.8703, 0.8346], ["Ti", 0.5096, 0.043, 0.9251], ["Ti", 0.8466, 0.964, 0.7353], ["Ti", 0.5351, 0.1369, 0.8247], ["Ti", 0.1388, 0.4696, 0.8424], ["Ti", 0.2908, 0.7746, 0.8094], ["O", 0.661, 0.8324, 0.6452], ["O", 0.193, 0.7537, 0.7205], ["O", 0.7944, 0.0588, 0.7064], ["O", 0.2468, 0.9873, 0.6907], ["O", 0.2048, 0.3596, 0.8626], ["O", 0.1556, 0.8339, 0.9585], ["O", 0.9577, 0.9759, 0.7675], ["O", 0.6881, 0.0903, 0.9215], ["O", 0.7616, 0.6311, 0.8025], ["O", 0.8021, 0.3826, 0.7975], ["La", 0.0033, 0.182, 0.6767], ["O", 0.5199, 0.7363, 0.8509], ["O", 0.4225, 0.8832, 0.9029], ["O", 0.6701, 0.3126, 0.6426], ["O", 0.1707, 0.9517, 0.7471], ["O", 0.4777, 0.8712, 0.723], ["O", 0.9655, 0.5073, 0.6441], ["O", 0.4691, 0.1806, 0.9134], ["O", 0.6704, 0.9812, 0.8659], ["O", 0.8191, 0.6457, 0.644], ["O", 0.1884, 0.5834, 0.875], ["O", 0.9439, 0.5653, 0.8992], ["Ti", 0.4221, 0.352, 0.7862], ["O", 0.2019, 0.4017, 0.6963], ["Ti", 0.2076, 0.9795, 0.8613], ["O", 0.9149, 0.702, 0.8573], ["Ti", 0.7951, 0.6162, 0.8926], ["O", 0.1731, 0.341, 0.6433], ["O", 0.922, 0.0521, 0.91], ["O", 0.6447, 0.3332, 0.9593], ["O", 0.4753, 0.5039, 0.6451], ["O", 0.2846, 0.2424, 0.7279], ["Ti", 0.642, 0.0645, 0.7287], ["La", 0.0779, 0.9542, 0.9273], ["La", 0.5289, 0.2824, 0.7168], ["O", 0.4617, 0.9308, 0.8232], ["O", 0.1873, 0.8049, 0.7827], ["O", 0.1035, 0.4733, 0.7478], ["O", 0.1989, 0.8545, 0.6405], ["O", 0.881, 0.2713, 0.8749], ["O", 0.0944, 0.0002, 0.8349], ["Ti", 0.2079, 0.3835, 0.7347], ["O", 0.7229, 0.2417, 0.7417], ["O", 0.9623, 0.7131, 0.6945], ["Ti", 0.5404, 0.8242, 0.886], ["O", 0.5118, 0.0013, 0.6404], ["Ti", 0.0317, 0.5725, 0.7296], ["Ti", 0.2622, 0.4504, 0.899], ["Ti", 0.8024, 0.0038, 0.939], ["O", 0.3475, 0.2203, 0.961], ["O", 0.038, 0.0153, 0.6446], ["O", 0.6548, 0.8435, 0.9644], ["O", 0.8271, 0.1672, 0.644]]}, "structure_after_r2scan": {"lattice_angstrom": [[9.567, 5.524, 0.0], [-9.567, 5.524, 0.0], [0.0, 0.0, 46.455]], "sites_fractional": [["Ga", 0.9951, 0.4978, 0.6058], ["Ga", 0.1681, 0.8293, 0.6012], ["Ga", 0.0019, 0.9985, 0.6045], ["Ga", 0.1672, 0.3322, 0.6036], ["Ga", 0.3296, 0.6608, 0.6032], ["Ga", 0.3361, 0.168, 0.6017], ["Ga", 0.4991, 0.4995, 0.6048], ["Ga", 0.6645, 0.8315, 0.6067], ["Ga", 0.4972, 0.9952, 0.6006], ["Ga", 0.6672, 0.3324, 0.6031], ["Ga", 0.832, 0.6622, 0.6049], ["Ga", 0.8361, 0.1657, 0.6032], ["N", 0.1635, 0.6606, 0.5899], ["N", 0.3336, 0.9996, 0.5882], ["N", 0.1664, 0.1654, 0.5897], ["N", 0.3336, 0.4975, 0.5896], ["N", 0.4974, 0.8273, 0.5899], ["N", 0.5019, 0.3354, 0.5902], ["N", 0.6663, 0.6657, 0.5912], ["N", 0.8343, 0.9973, 0.5912], ["N", 0.6679, 0.1642, 0.5895], ["N", 0.8316, 0.4978, 0.5896], ["N", 0.999, 0.8306, 0.5906], ["N", 0.0004, 0.334, 0.5906], ["Ga", 0.1659, 0.665, 0.548], ["Ga", 0.3335, 0.0002, 0.547], ["Ga", 0.1661, 0.1666, 0.548], ["Ga", 0.3337, 0.4996, 0.548], ["Ga", 0.5001, 0.8318, 0.5481], ["Ga", 0.5008, 0.3346, 0.5481], ["Ga", 0.6667, 0.6667, 0.5491], ["Ga", 0.8332, 0.9991, 0.5488], ["Ga", 0.6674, 0.1669, 0.5477], ["Ga", 0.8336, 0.5003, 0.5482], ["Ga", 0.999, 0.8328, 0.5484], ["Ga", 0.0002, 0.3341, 0.5485], ["N", 0.0, 0.5, 0.5343], ["N", 0.1667, 0.8333, 0.5343], ["N", 0.0, 0.0, 0.5343], ["N", 0.1667, 0.3333, 0.5343], ["N", 0.3333, 0.6667, 0.5343], ["N", 0.3333, 0.1667, 0.5343], ["N", 0.5, 0.5, 0.5343], ["N", 0.6667, 0.8333, 0.5343], ["N", 0.5, 0.0, 0.5343], ["N", 0.6667, 0.3333, 0.5343], ["N", 0.8333, 0.6667, 0.5343], ["N", 0.8333, 0.1667, 0.5343], ["Ga", 0.0, 0.5, 0.4922], ["Ga", 0.1667, 0.8333, 0.4922], ["Ga", 0.0, 0.0, 0.4922], ["Ga", 0.1667, 0.3333, 0.4922], ["Ga", 0.3333, 0.6667, 0.4922], ["Ga", 0.3333, 0.1667, 0.4922], ["Ga", 0.5, 0.5, 0.4922], ["Ga", 0.6667, 0.8333, 0.4922], ["Ga", 0.5, 0.0, 0.4922], ["Ga", 0.6667, 0.3333, 0.4922], ["Ga", 0.8333, 0.6667, 0.4922], ["Ga", 0.8333, 0.1667, 0.4922], ["N", 0.1667, 0.6667, 0.4784], ["N", 0.3333, 1.0, 0.4784], ["N", 0.1667, 0.1667, 0.4784], ["N", 0.3333, 0.5, 0.4784], ["N", 0.5, 0.8333, 0.4784], ["N", 0.5, 0.3333, 0.4784], ["N", 0.6667, 0.6667, 0.4784], ["N", 0.8333, 1.0, 0.4784], ["N", 0.6667, 0.1667, 0.4784], ["N", 0.8333, 0.5, 0.4784], ["N", 0.0, 0.8333, 0.4784], ["N", 1.0, 0.3333, 0.4784], ["Ga", 0.1667, 0.6667, 0.4363], ["Ga", 0.3333, 1.0, 0.4363], ["Ga", 0.1667, 0.1667, 0.4363], ["Ga", 0.3333, 0.5, 0.4363], ["Ga", 0.5, 0.8333, 0.4363], ["Ga", 0.5, 0.3333, 0.4363], ["Ga", 0.6667, 0.6667, 0.4363], ["Ga", 0.8333, 1.0, 0.4363], ["Ga", 0.6667, 0.1667, 0.4363], ["Ga", 0.8333, 0.5, 0.4363], ["Ga", 0.0, 0.8333, 0.4363], ["Ga", 1.0, 0.3333, 0.4363], ["N", 0.0, 0.5, 0.4225], ["N", 0.1667, 0.8333, 0.4225], ["N", 0.0, 0.0, 0.4225], ["N", 0.1667, 0.3333, 0.4225], ["N", 0.3333, 0.6667, 0.4225], ["N", 0.3333, 0.1667, 0.4225], ["N", 0.5, 0.5, 0.4225], ["N", 0.6667, 0.8333, 0.4225], ["N", 0.5, 0.0, 0.4225], ["N", 0.6667, 0.3333, 0.4225], ["N", 0.8333, 0.6667, 0.4225], ["N", 0.8333, 0.1667, 0.4225], ["Ga", 0.0, 0.5, 0.3803], ["Ga", 0.1667, 0.8333, 0.3803], ["Ga", 0.0, 0.0, 0.3803], ["Ga", 0.1667, 0.3333, 0.3803], ["Ga", 0.3333, 0.6667, 0.3803], ["Ga", 0.3333, 0.1667, 0.3803], ["Ga", 0.5, 0.5, 0.3803], ["Ga", 0.6667, 0.8333, 0.3803], ["Ga", 0.5, 0.0, 0.3803], ["Ga", 0.6667, 0.3333, 0.3803], ["Ga", 0.8333, 0.6667, 0.3803], ["Ga", 0.8333, 0.1667, 0.3803], ["N", 0.1667, 0.6667, 0.3666], ["N", 0.3333, 1.0, 0.3666], ["N", 0.1667, 0.1667, 0.3666], ["N", 0.3333, 0.5, 0.3666], ["N", 0.5, 0.8333, 0.3666], ["N", 0.5, 0.3333, 0.3666], ["N", 0.6667, 0.6667, 0.3666], ["N", 0.8333, 1.0, 0.3666], ["N", 0.6667, 0.1667, 0.3666], ["N", 0.8333, 0.5, 0.3666], ["N", 0.0, 0.8333, 0.3666], ["N", 1.0, 0.3333, 0.3666], ["H", 0.3333, 1.0, 0.3446], ["H", 0.1667, 0.1667, 0.3446], ["H", 0.3333, 0.5, 0.3446], ["H", 0.5, 0.8333, 0.3446], ["H", 0.6667, 0.6667, 0.3446], ["H", 0.6667, 0.1667, 0.3446], ["H", 0.8333, 0.5, 0.3446], ["H", 0.0, 0.8333, 0.3446], ["H", 1.0, 0.3333, 0.3446], ["Ga", 0.0044, 0.5052, 0.9976], ["Ga", 0.1705, 0.8357, 0.9974], ["Ga", 0.9907, 0.997, 1.0], ["Ga", 0.1657, 0.3333, 0.0055], ["Ga", 0.3387, 0.6707, 0.0008], ["Ga", 0.337, 0.1715, 0.9984], ["Ga", 0.5041, 0.5002, 0.999], ["Ga", 0.667, 0.8386, 0.0035], ["Ga", 0.4986, 0.0006, 0.9998], ["Ga", 0.6645, 0.332, 0.9983], ["Ga", 0.8345, 0.6682, 0.0059], ["Ga", 0.8354, 0.1667, 0.9998], ["N", 0.1703, 0.6695, 0.0132], ["N", 0.3321, 0.0038, 0.0134], ["N", 0.1637, 0.1642, 0.0128], ["N", 0.3361, 0.4994, 0.0135], ["N", 0.4992, 0.8365, 0.0156], ["N", 0.5022, 0.3366, 0.0141], ["N", 0.6673, 0.6681, 0.0146], ["N", 0.8329, 0.003, 0.0161], ["N", 0.6683, 0.1681, 0.0131], ["N", 0.8341, 0.4999, 0.013], ["N", 0.0026, 0.835, 0.0137], ["N", 0.001, 0.3374, 0.0139], ["Ga", 0.167, 0.6675, 0.055], ["Ga", 0.3331, 0.0004, 0.0551], ["Ga", 0.1668, 0.165, 0.0557], ["Ga", 0.335, 0.5011, 0.0562], ["Ga", 0.4994, 0.8345, 0.0566], ["Ga", 0.5004, 0.3335, 0.0555], ["Ga", 0.6657, 0.6665, 0.0567], ["Ga", 0.8336, 0.0011, 0.0568], ["Ga", 0.6664, 0.1664, 0.0551], ["Ga", 0.8331, 0.498, 0.0557], ["Ga", 0.0023, 0.8348, 0.056], ["Ga", 0.9988, 0.3339, 0.0561], ["N", 0.0, 0.5, 0.0697], ["N", 0.1667, 0.8333, 0.0697], ["N", 0.0, 0.0, 0.0697], ["N", 0.1667, 0.3333, 0.0697], ["N", 0.3333, 0.6667, 0.0697], ["N", 0.3333, 0.1667, 0.0697], ["N", 0.5, 0.5, 0.0697], ["N", 0.6667, 0.8333, 0.0697], ["N", 0.5, 0.0, 0.0697], ["N", 0.6667, 0.3333, 0.0697], ["N", 0.8333, 0.6667, 0.0697], ["N", 0.8333, 0.1667, 0.0697], ["Ga", 0.0, 0.5, 0.1118], ["Ga", 0.1667, 0.8333, 0.1118], ["Ga", 0.0, 0.0, 0.1118], ["Ga", 0.1667, 0.3333, 0.1118], ["Ga", 0.3333, 0.6667, 0.1118], ["Ga", 0.3333, 0.1667, 0.1118], ["Ga", 0.5, 0.5, 0.1118], ["Ga", 0.6667, 0.8333, 0.1118], ["Ga", 0.5, 0.0, 0.1118], ["Ga", 0.6667, 0.3333, 0.1118], ["Ga", 0.8333, 0.6667, 0.1118], ["Ga", 0.8333, 0.1667, 0.1118], ["N", 0.1667, 0.6667, 0.1256], ["N", 0.3333, 1.0, 0.1256], ["N", 0.1667, 0.1667, 0.1256], ["N", 0.3333, 0.5, 0.1256], ["N", 0.5, 0.8333, 0.1256], ["N", 0.5, 0.3333, 0.1256], ["N", 0.6667, 0.6667, 0.1256], ["N", 0.8333, 1.0, 0.1256], ["N", 0.6667, 0.1667, 0.1256], ["N", 0.8333, 0.5, 0.1256], ["N", 0.0, 0.8333, 0.1256], ["N", 1.0, 0.3333, 0.1256], ["Ga", 0.1667, 0.6667, 0.1677], ["Ga", 0.3333, 1.0, 0.1677], ["Ga", 0.1667, 0.1667, 0.1677], ["Ga", 0.3333, 0.5, 0.1677], ["Ga", 0.5, 0.8333, 0.1677], ["Ga", 0.5, 0.3333, 0.1677], ["Ga", 0.6667, 0.6667, 0.1677], ["Ga", 0.8333, 1.0, 0.1677], ["Ga", 0.6667, 0.1667, 0.1677], ["Ga", 0.8333, 0.5, 0.1677], ["Ga", 0.0, 0.8333, 0.1677], ["Ga", 1.0, 0.3333, 0.1677], ["N", 0.0, 0.5, 0.1815], ["N", 0.1667, 0.8333, 0.1815], ["N", 0.0, 0.0, 0.1815], ["N", 0.1667, 0.3333, 0.1815], ["N", 0.3333, 0.6667, 0.1815], ["N", 0.3333, 0.1667, 0.1815], ["N", 0.5, 0.5, 0.1815], ["N", 0.6667, 0.8333, 0.1815], ["N", 0.5, 0.0, 0.1815], ["N", 0.6667, 0.3333, 0.1815], ["N", 0.8333, 0.6667, 0.1815], ["N", 0.8333, 0.1667, 0.1815], ["Ga", 0.0, 0.5, 0.2236], ["Ga", 0.1667, 0.8333, 0.2236], ["Ga", 0.0, 0.0, 0.2236], ["Ga", 0.1667, 0.3333, 0.2236], ["Ga", 0.3333, 0.6667, 0.2236], ["Ga", 0.3333, 0.1667, 0.2236], ["Ga", 0.5, 0.5, 0.2236], ["Ga", 0.6667, 0.8333, 0.2236], ["Ga", 0.5, 0.0, 0.2236], ["Ga", 0.6667, 0.3333, 0.2236], ["Ga", 0.8333, 0.6667, 0.2236], ["Ga", 0.8333, 0.1667, 0.2236], ["N", 0.1667, 0.6667, 0.2374], ["N", 0.3333, 1.0, 0.2374], ["N", 0.1667, 0.1667, 0.2374], ["N", 0.3333, 0.5, 0.2374], ["N", 0.5, 0.8333, 0.2374], ["N", 0.5, 0.3333, 0.2374], ["N", 0.6667, 0.6667, 0.2374], ["N", 0.8333, 1.0, 0.2374], ["N", 0.6667, 0.1667, 0.2374], ["N", 0.8333, 0.5, 0.2374], ["N", 0.0, 0.8333, 0.2374], ["N", 1.0, 0.3333, 0.2374], ["H", 0.3333, 1.0, 0.2594], ["H", 0.1667, 0.1667, 0.2594], ["H", 0.3333, 0.5, 0.2594], ["H", 0.5, 0.8333, 0.2594], ["H", 0.6667, 0.6667, 0.2594], ["H", 0.6667, 0.1667, 0.2594], ["H", 0.8333, 0.5, 0.2594], ["H", 0.0, 0.8333, 0.2594], ["H", 1.0, 0.3333, 0.2594], ["O", 0.0641, 0.2086, 0.744], ["O", 0.6565, 0.5809, 0.8637], ["O", 0.1843, 0.0807, 0.8849], ["O", 0.4948, 0.2072, 0.7996], ["O", 0.8651, 0.1634, 0.9616], ["O", 0.7406, 0.7758, 0.7275], ["La", 0.6775, 0.6848, 0.6764], ["O", 0.6068, 0.7573, 0.8015], ["O", 0.2597, 0.5816, 0.8146], ["O", 0.9418, 0.9654, 0.9623], ["La", 0.2007, 0.6749, 0.9278], ["O", 0.4011, 0.0898, 0.8518], ["Ti", 0.6775, 0.6775, 0.83], ["O", 0.7265, 0.114, 0.8183], ["O", 0.4875, 0.444, 0.817], ["Ti", 0.1024, 0.8731, 0.7125], ["La", 0.3873, 0.8222, 0.6772], ["O", 0.3116, 0.6366, 0.6433], ["La", 0.8711, 0.3348, 0.9246], ["Ti", 0.6401, 0.9056, 0.8286], ["Ti", 0.0585, 0.654, 0.8652], ["O", 0.6002, 0.1143, 0.692], ["O", 0.6632, 0.8176, 0.9151], ["O", 0.0226, 0.9881, 0.7106], ["O", 0.7074, 0.4725, 0.6908], ["O", 0.377, 0.4607, 0.7598], ["O", 0.9624, 0.4747, 0.7011], ["O", 0.1356, 0.4063, 0.9224], ["O", 0.4392, 0.6267, 0.6915], ["Ti", 0.3293, 0.4988, 0.6631], ["O", 0.6621, 0.4373, 0.9077], ["O", 0.0085, 0.5072, 0.9592], ["O", 0.3335, 0.152, 0.6413], ["O", 0.1605, 0.8253, 0.8911], ["O", 0.4184, 0.8098, 0.7752], ["O", 0.4158, 0.631, 0.9091], ["Ti", 0.5257, 0.6807, 0.9431], ["O", 0.7324, 0.9924, 0.7578], ["La", 0.8988, 0.2336, 0.7763], ["Ti", 0.6609, 0.1515, 0.6552], ["O", 0.388, 0.3719, 0.91], ["O", 0.4686, 0.0593, 0.7448], ["O", 0.6673, 0.279, 0.849], ["La", 0.9909, 0.0966, 0.8607], ["O", 0.247, 0.1918, 0.7871], ["Ti", 0.1946, 0.9979, 0.6552], ["O", 0.5996, 0.4117, 0.7609], ["O", 0.9952, 0.4927, 0.8407], ["O", 0.8678, 0.7438, 0.9152], ["Ti", 0.5038, 0.324, 0.9359], ["Ti", 0.7735, 0.4871, 0.7791], ["O", 0.3712, 0.6708, 0.9621], ["La", 0.4826, 0.3346, 0.8668], ["Ti", 0.846, 0.3008, 0.8416], ["Ti", 0.1649, 0.1073, 0.754], ["O", 0.191, 0.7937, 0.8371], ["O", 0.5335, 0.5309, 0.9595], ["La", 0.0158, 0.8218, 0.8004], ["O", 0.9243, 0.5895, 0.7556], ["La", 0.531, 0.7058, 0.7546], ["O", 0.4717, 0.9853, 0.9614], ["O", 0.006, 0.2808, 0.8238], ["Ti", 0.3401, 0.8796, 0.75], ["Ti", 0.8791, 0.548, 0.6718], ["O", 0.8066, 0.8623, 0.8351], ["Ti", 0.5172, 0.037, 0.9249], ["Ti", 0.8586, 0.9533, 0.7354], ["Ti", 0.547, 0.1268, 0.8253], ["Ti", 0.1528, 0.4587, 0.8422], ["Ti", 0.3039, 0.7632, 0.8096], ["O", 0.6581, 0.8262, 0.6455], ["O", 0.2027, 0.7495, 0.7209], ["O", 0.8057, 0.0501, 0.7068], ["O", 0.2582, 0.9821, 0.691], ["O", 0.2193, 0.3512, 0.8625], ["O", 0.1596, 0.828, 0.9586], ["O", 0.9674, 0.9667, 0.7679], ["O", 0.6957, 0.0835, 0.9215], ["O", 0.7786, 0.6248, 0.8025], ["O", 0.8179, 0.3752, 0.7976], ["La", 0.0068, 0.1766, 0.6768], ["O", 0.5317, 0.731, 0.8514], ["O", 0.432, 0.8777, 0.9028], ["O", 0.661, 0.3023, 0.6424], ["O", 0.1813, 0.9439, 0.7491], ["O", 0.4857, 0.8635, 0.723], ["O", 0.9677, 0.5022, 0.6442], ["O", 0.4748, 0.1726, 0.9131], ["O", 0.6872, 0.9744, 0.8663], ["O", 0.8212, 0.6432, 0.6442], ["O", 0.2008, 0.5717, 0.875], ["O", 0.9552, 0.5558, 0.8985], ["Ti", 0.4343, 0.3411, 0.7863], ["O", 0.2121, 0.3834, 0.6965], ["Ti", 0.2183, 0.9689, 0.8613], ["O", 0.9226, 0.6872, 0.8562], ["Ti", 0.8047, 0.6047, 0.8919], ["O", 0.1733, 0.3386, 0.6431], ["O", 0.9297, 0.0441, 0.9101], ["O", 0.65, 0.3295, 0.9594], ["O", 0.4765, 0.4983, 0.645], ["O", 0.3041, 0.234, 0.7303], ["Ti", 0.6541, 0.0556, 0.7286], ["La", 0.0849, 0.9477, 0.9267], ["La", 0.5442, 0.277, 0.7175], ["O", 0.4734, 0.9207, 0.8246], ["O", 0.1964, 0.783, 0.7822], ["O", 0.1215, 0.468, 0.7478], ["O", 0.1968, 0.8489, 0.6405], ["O", 0.8952, 0.2636, 0.8749], ["O", 0.104, 0.9855, 0.835], ["Ti", 0.2236, 0.3768, 0.7354], ["O", 0.7387, 0.2332, 0.7415], ["O", 0.9759, 0.7228, 0.6925], ["Ti", 0.5539, 0.8221, 0.8861], ["O", 0.5112, 0.9953, 0.6403], ["Ti", 0.0496, 0.5691, 0.7314], ["Ti", 0.272, 0.4454, 0.8988], ["Ti", 0.8086, 0.9959, 0.9387], ["O", 0.351, 0.2153, 0.9605], ["O", 0.0356, 0.0102, 0.6448], ["O", 0.6577, 0.8409, 0.9647], ["O", 0.8286, 0.1641, 0.6439]]}, "definitions": "The barrier for holes is the channel's valence edge less the insulator's, and that for electrons is the insulator's conduction edge less the channel's. By our own rule, the glass's valence edge passes over one filled level for every 20 anions, which in oxides usually puts it 0.2 to 0.7 eV under the highest, and with nitrogen can put it further. Its conduction edge passes over up to as many empty levels that are spread over fewer than ten atoms.", "run_times": ["r²SCAN and HSE06 on the channel's crystal (4 atoms): 11 s on 16 vCPUs (Intel Xeon).", "melt, quench and vibrations of the glass with PET-MAD, 6 runs (97 atoms): 1,391 to 2,574 s each on 4 vCPUs (AMD EPYC, Intel Xeon).", "r²SCAN relaxation of the glass in the DFT code, 6 runs (97 atoms): 139 to 538 s each on 16 vCPUs (AMD EPYC, Intel Xeon).", "levels of the glass in the DFT code, once with HSE06 and twice with dielectric-dependent PBE0, 6 runs (97 atoms): 231 to 970 s each on 16 vCPUs (AMD EPYC, Intel Xeon).", "melt and quench of the insulator on the channel with PET-MAD, 10 runs (291 atoms): 778 to 7,437 s each on 16 vCPUs (AMD EPYC, Intel Xeon).", "r²SCAN relaxation of the stack in the DFT code, 10 runs (381 atoms): 522 to 970 s each on 16 vCPUs (AMD EPYC, Intel Xeon)."]}